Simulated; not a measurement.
{"formula": "LiNdSn", "space_group": "P6_3mc", "property": "band gap", "method": {"name": "HSE06, without phonons or spin–orbit coupling", "program": "our DFT code", "known_error": "In our tests HSE06 closed several narrow gaps, of up to 0.3 eV, and an optical one of 0.75 eV. A zero can also be false where the real crystal has a lower symmetry."}, "notes": ["The remaining notes are on the crystal's structure and ground state.", "Nd is calculated as trivalent, with its 4f electrons held in the core, so their moment and levels are left out. Its PAW file is pslibrary's, regenerated with an added f projector that was set by agreement with VASP.", "The ground state's values with spin–orbit coupling are our DFT code's without it, plus the changes that VASP finds in r²SCAN, since our DFT code can't add it with our PAW files that hold 4f electrons in the core."], "structure": {"cell": {"a": 9.513, "c": 7.733}, "sites": [["Li", "2b", "1/3", "2/3", 0], ["Li", "6c", 0.1667, 0.8333, 0.3908], ["Nd", "2a", 0, 0, 0.177], ["Nd", "6c", 0.4894, 0.5106, 0.682], ["Sn", "2b", "1/3", "2/3", 0.4145], ["Sn", "6c", 0.1667, 0.8333, 0.9463]], "relaxed_in": "r²SCAN", "starting_structure": "a calculated one from the Materials Project"}, "values": {"band_gap_eV": 0.0}, "ground_state": {"method": "r²SCAN", "program": "our DFT code", "energy_above_hull_meV_per_atom": 0, "band_gap_eV": 0.0, "band_gap_with_spin_orbit_eV": 0.0, "magnetic_order_without_4f_moments": "none"}, "run_times": {"this_property": ["Our DFT code, HSE06 single point with band energies (24 atoms, 36 k-points, bands at 6 k-points): 6.4 min on 32 vCPUs (AMD EPYC)."]}}